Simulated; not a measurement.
{"formula": "Na2InSbCl6", "space_group": "R3", "property": "band gap", "method": {"name": "HSE06, without phonons or spin–orbit coupling, but for the values that name the coupling", "program": "dft", "known_error": "In our tests on 31 oxides and halides of Zn, Cd, Ga, In, Ge, Sn or Sb, HSE06's gap was nearly always narrower than the measured one, by 0.55 eV on average."}, "notes": ["HSE06's band edges were sought on its k-mesh, at points where the ground state's bands lie at or near their edges, and where its own levels pointed to a narrower gap. So a place that symmetry doesn't fix is usually taken from those bands, and is only rough.", "The change that spin–orbit coupling makes to the gap is from HSE06 made self-consistent with it.", "Coordinates of k are in the reciprocal axes of the conventional cell."], "values": {"band_gap_eV": 3.47, "gap_type": "indirect", "valence_top_at": "Γ", "conduction_bottom_at": "near k = (0, 0.33, 0.5)", "least_direct_gap_eV": 3.55, "least_direct_gap_at": "Γ", "band_gap_with_spin_orbit_eV": 3.19, "least_direct_gap_with_spin_orbit_eV": 3.23}, "structure": {"cell": {"a": 7.15, "c": 18.832}, "sites": [["Na", "3a", 0, 0, 0], ["Na", "3a", 0, 0, 0.479], ["In", "3a", 0, 0, 0.1973], ["Sb", "3a", 0, 0, 0.678], ["Cl", "9b", 0.0157, 0.3459, 0.7506], ["Cl", "9b", 0.03, 0.6073, 0.257]], "relaxed_in": "r²SCAN+rVV10", "starting_structure": "a calculated one from the Alexandria database"}, "ground_state": {"method": "r²SCAN+rVV10", "program": "dft", "energy_above_hull_meV_per_atom": 134, "band_gap_eV": 2.97, "band_gap_with_spin_orbit_eV": 2.71, "magnetic_order": "none"}, "run_times": {"this_property": ["HSE06 single point with band energies, 2 runs (10 atoms): 24 s (16 k-points, bands at 2 k-points) and 25 s (50 k-points, bands at 3 k-points) on 16 vCPUs (Intel Xeon).", "HSE06+SOC single point with band energies (10 atoms, 16 k-points, bands at 2 k-points): 2.1 min on 16 vCPUs (Intel Xeon).", "Together these used 47 vCPU-minutes."]}}